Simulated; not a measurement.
{"defect": "a dangling bond on Si, backed by two Si and one Ge (a centre of the Pb family)", "passivant": "As in place of the Si", "place": "0.9 Å into the Si₀.₇₅Ge₀.₂₅ from interface 1, strained Si₀.₇₅Ge₀.₂₅(001) under SiO₂", "stack": "SiO₂ on strained Si₀.₇₅Ge₀.₂₅(001)", "series": ["one dangling bond's passivants (at H106, a dangling bond on Si, backed by two Si and one Ge (a centre of the Pb family)) in a stack of SiO₂ on strained Si₀.₇₅Ge₀.₂₅(001), by the passivant", "As in place of the Si on the dangling bonds in a stack of SiO₂ on strained Si₀.₇₅Ge₀.₂₅(001)", "As in place of the X (X is the site's own atom), at the dangling bond that H106 leaves in a stack of SiO₂ on Si(001) (model 3), and in stacks of the same bonding, by the channel's share of Ge"], "model": "The clean cell has 208 atoms and is 10.9 × 10.9 Å in the plane. It repeats 18 Å of Si₀.₇₅Ge₀.₂₅ and 12 Å of amorphous SiO₂, with no vacuum. In the plane the Si₀.₇₅Ge₀.₂₅ has r²SCAN's lattice constant of Si (a = 5.444 Å). The alloy is ordered, but its atoms that bond to the film's anions are all Si, and so are those that bear H. Its band edges are those of a 16-atom cell of another order, which in r²SCAN lay within 0.06 eV (about 10% of the gap) of the mean of six random 64-atom ones. The film is one small, fully bonded network of about 2.2 g/cm³, which stands in for the glass. The channel's atoms with one, two and three bonds to O number 2, 5 and 2 at interface 1, and 2, 5 and 0 at interface 2. The cell has the bonds of a model of SiO₂ on Si(001). That is one of 48 networks that were annealed by switching bonds under a model of springs, with six H atoms on chosen sorts of site. The learned potential PET-MAD relaxed the lowest, and r²SCAN chose among eight for a low energy, a clean gap, a small field in the channel and a usual density. The cell was aged until 47 anneals and pushes with PET-MAD proposed nothing that r²SCAN put 0.01 eV lower. r²SCAN then relaxed its atoms and its period. A real interface has many local structures, and this is only one. The disorder of so small a cell leaves a built-in field of about 0.5 V/nm in the film, in HSE06, which shifts its levels with depth. The alloy's order has two planes of pure Si and two of half Ge in turn, which a trend with depth will follow. The three planes beside interface 2 have no Ge.", "method": "Plane-wave PAW DFT in our DFT code, with waves that fade out about a cutoff of 510 eV and end at 561, the one k-point (¼, ¼, ¼) and 0.01 eV of Gaussian smearing. The meta-GGA r²SCAN and the screened hybrid HSE06 each relaxed all the atoms, at a fixed lattice. The learned potential PET-MAD, which knows no charge, relaxed 10 starts of the bare defect and 15 with the passivant, and proposed their forms. Rough neutral single points, and then the relaxed states' orbitals, suggested which charges could be stable with the Fermi level between about -1.6 and 2.5 eV on HSE06's scale below. No charge past ±4 was tried, nor past ±2 in a cell that differs from the clean one only by an O atom or an added H. r²SCAN relaxed the likeliest forms, and any that were built by rule, with the charge +1, 0 or −1 when bare and 0, −1 or −2 with the passivant. HSE06 relaxed the lowest of them, and further starts. Each charge's lowest state was then solved again with a free spin and a search for lower electronic states. A charge counts only if it stays at the defect, and its periodic images are removed by this study's own solution of Komsa and Pasquarello's model for layered dielectrics. The single points are only of the charges that HSE06 holds. So small a cell can't show a shallow level. A layer's band edges are calculated apart, in the same functional on a k-mesh, and lined up by the potential at its inner atoms. They are the bulk material's, and lack a thin layer's confinement, though a monolayer's are those of the lone sheet. A crystal's have r²SCAN's shift from spin–orbit coupling, which nothing else has, and a glass's lie in the tails of its bands. No energy has vibrations or temperature.", "known_errors": "Against 10 measured activation energies of H₂'s reaction with dangling bonds and of the H's loss, with zero-point terms, HSE06 was 0.35 eV off on average (16% of their size). That missed our marks, but beat predicting no change between like cases. The others' mean misses were: HISS 0.36 eV (17%), r²SCAN 0.39 eV (18%). At the Si and Ge of a channel, its barriers counted from H₂ in the gas were on average 0.33 eV too low (21%), and its energies to free an H atom 0.48 eV too high (18%). Some of the measured barriers count from H₂ dissolved in the oxide, which could move that first error by 0.1 eV (6%) either way. Those are all in Si, SiGe, SiC or SiO₂, and no other material's, passivant's or step's energy was checked. r²SCAN's anharmonic X–H stretches were on average 2.6% from 12 measured ones, some of them on free surfaces. That failed our check, as it did no better between like cases than predicting no change. Against 10 measured levels of dangling bonds at Si and SiC under SiO₂, HSE06 was 0.58 eV off on average (28% of the gap). That failed our check, as it did no better between like cases than predicting no change. On Si its +1/0 levels were on average 0.31 eV too low (28%), and its 0/−1 levels 0.13 eV too high (12%). On SiC those of a C adatom over a second-layer C, which may not be the measured centre, were 2.01 eV too high (62%). Against 46 measured levels of main-group defects in bulk crystals, placed in the middle of such stacks' channels, HSE06 gave a value for 43, and was 0.13 eV off on average (7% of the gap). That missed our marks, but beat predicting no change between like cases. Against 24 measured levels of transition metals placed likewise, HSE06 was 0.18 eV off on average (13% of the gap). That passed our check. Against 9 measured levels in insulators, which are less surely assigned, HSE06 gave a value for 7, and was 0.54 eV off on average (8% of the insulator's calculated gap), mostly too low. That missed our marks, but beat predicting no change between like cases. Against 36 measured valence offsets at insulators, HSE06 was 0.73 eV off on average (36% of their size), mostly too low. That missed our marks, but beat predicting no change between like cases. HSE06's isotropic hyperfine couplings were a median of 22% from 9 measured ones. That missed our marks, but beat predicting no change between like cases. A 4×4 k-mesh moved r²SCAN's formation energies of seven defects by up to 0.03 eV (about 1%) in a stack on Si that is 12 Å wide, and a Si vacancy's by 0.18 eV (about 5%) in one of 11 Å. The search for forms had one round unless the method says two, and it can miss a lower one, above all in a glass. After one round, a harder search put some charge over 0.1 eV lower in r²SCAN in 18 of 70 random defects, by 0.55 eV on average (19% of those formation energies) and up to 1.3. After two, a third round did so in 8 of 50 others, by 0.47 eV on average (23% of those formation energies) and up to 1.0. A state with fewer than two unpaired electrons had our DFT code's light search for lower electronic states, and its standard one lowered none of 180 such states. In 139 defects, VASP's r²SCAN levels on the same structures differed by 0.02 eV on average (0.8% of the first layer's HSE06 gap). In 73 cases drawn at random, a wider search from another seed found a passivated form over 0.1 eV lower in r²SCAN for 21, by up to 3.44 eV (74% of its binding energy). In 69 cases, VASP's r²SCAN binding energy on the same structures differed by 0.03 eV on average (0.5%).", "notes": ["Bare: At a level outside the gap of Si₀.₇₅Ge₀.₂₅, one of the two charges would in time give its carrier to those bands. It stays at the defect here, since this thin cell's gap is wider or its own atoms hold it.", "With the passivant: Other charges were tried only in r²SCAN, which gave none that HSE06 took up. This cell can't show a shallow level."], "conventions": "Edges, levels and orbitals count from each functional's own valence edge of Si₀.₇₅Ge₀.₂₅, where that layer comes nearest to the bare defect. A built-in field makes that edge vary with depth, which moves any energy that changes the charge. A binding energy is what it takes to remove the passivant, and a reaction energy is negative where passivation gives energy off. A solid element has its r²SCAN structure, with rVV10 for As, a dense k-mesh, and no spin unless it's Cr, Mn, Fe, Co or Ni. An energy at an edge or at mid-gap has the Fermi level there in Si₀.₇₅Ge₀.₂₅, and each defect in its lowest held charge. Atoms keep their numbers in the clean stack, added ones follow those, and z runs across the layers. Each near atom is at its periodic image nearest the defect, so a bond may cross the cell's edge. An IAO charge is an atom's charge in our DFT code's intrinsic atomic orbitals.", "band_edges_eV": {"HSE06": {"Si₀.₇₅Ge₀.₂₅": {"valence": 0.0, "conduction": 0.91}, "amorphous SiO₂": {"valence": -3.75, "conduction": 3.73}}, "HISS": {"Si₀.₇₅Ge₀.₂₅": {"valence": 0.0, "conduction": 1.17}, "amorphous SiO₂": {"valence": -4.27, "conduction": 4.28}}, "TASK": {"Si₀.₇₅Ge₀.₂₅": {"valence": 0.0, "conduction": 0.84}, "amorphous SiO₂": {"valence": -3.57, "conduction": 4.93}}, "r²SCAN": {"Si₀.₇₅Ge₀.₂₅": {"valence": 0.0, "conduction": 0.57}, "amorphous SiO₂": {"valence": -3.15, "conduction": 3.22}}, "G₀W₀ from HSE06, in the bulk crystal, on HSE06's scale, with no like correction to the defect's levels": {"known_error": "G₀W₀'s edges aren't shown to be better than the hybrids'. It has no vertex terms or vibrations, its gap of Si is 1.41 eV, or 26% over the 1.12 measured at room temperature, and a start from r²SCAN made seven crystals' gaps 6 to 15% narrower.", "Si₀.₇₅Ge₀.₂₅": {"valence": -0.55, "conduction": 0.63}}}, "reaction_energy_at_mid-gap_eV": {"exchanging atoms with grey As and Si": {"HSE06": -1.51, "HISS": -1.57, "r²SCAN": -1.46}}, "effect on the gap of Si₀.₇₅Ge₀.₂₅": {"bare, it has a deep level in the gap; with the passivant, it is neutral across the gap": ["HSE06", "HISS", "r²SCAN"]}, "lowest_held_charges_as_the_Fermi_level_rises_through_that_gap": {"bare": {"HSE06": ["0", "−1"], "HISS": ["0", "−1"], "TASK": ["0", "−1"], "r²SCAN": ["0", "−1"]}, "passivated": {"HSE06": ["0"], "HISS": ["0"], "r²SCAN": ["0"]}}, "charge_transition_levels_eV": {"bare": {"+1/0": {"HSE06": -0.21, "HISS": -0.15, "TASK": -0.48, "r²SCAN": -0.28}, "0/−1": {"HSE06": 0.56, "HISS": 0.89, "TASK": 0.33, "r²SCAN": 0.33}}, "passivated": "No deep level was found."}, "agreement_of_the_functionals": {"all_give_the_reaction_with_the_elements_one_sign": true, "all_give_one_effect_on_the_gap": true}, "bare_at_mid-gap_in_HSE06": [{"charge": "0", "net_spin_moment_mu_B": 1, "atoms": [{"atom": "Si100", "bonds_angstrom": {"Si105": 2.298, "Si92": 2.308, "Ge93": 2.385}, "bond_angles_degrees": [100.2, 113.1, 114.7], "iao_charge": -0.05, "iao_charge_in_the_clean_stack": 0.06}], "largest_move_of_a_host_atom_angstrom": {"within 5 Å": 0.05, "beyond": 0.02}, "hirshfeld_spins": {"Si100": 0.57}, "hyperfine_couplings_MHz": [{"atom": "Si100", "isotope": "Si-29", "isotropic": -293.4, "principal_values": [-430.7, -225.6, -224.0]}, {"atom": "Si84", "isotope": "Si-29", "isotropic": -26.8, "principal_values": [-37.5, -21.8, -21.2]}, {"atom": "Si105", "isotope": "Si-29", "isotropic": 18.1, "principal_values": [7.5, 22.1, 24.6]}, {"atom": "Ge103", "isotope": "Ge-73", "isotropic": -15.3, "principal_values": [-20.8, -12.8, -12.3]}], "localised_orbitals": [{"eV": 0.99, "spin": "down", "filling": 0.0, "share_on_the_near_atoms": 0.78, "largest_shares": {"Si100": 0.43}}], "included_correction_for_periodic_images_eV": 0.0}], "passivated_in_HSE06": [{"charge": "0", "net_spin_moment_mu_B": 0, "atoms": [{"atom": "As209", "bonds_angstrom": {"Si105": 2.339, "Si92": 2.368, "Ge93": 2.474}, "bond_angles_degrees": [93.3, 104.4, 105.4], "iao_charge": -0.17}], "new_bonds_angstrom": {"Si92–As209": 2.37, "Ge93–As209": 2.47, "Si105–As209": 2.34}, "largest_move_of_a_host_atom_angstrom": {"within 5 Å": 0.12, "beyond": 0.1}, "included_correction_for_periodic_images_eV": 0.0, "near_atoms_angstrom": {"As209": [0.0, 0.0, 0.0], "Si105": [1.52, -1.18, 1.33], "Si92": [-0.91, -1.6, -1.48], "Ge93": [1.78, 1.11, -1.31], "O174": [2.13, 0.09, 2.18], "O200": [0.9, -2.19, 2.47], "O107": [-2.73, 2.0, -0.91], "Si82": [0.4, 2.51, -2.66], "Si83": [-2.33, -0.36, -2.88], "Si99": [-1.95, -3.2, -0.1], "O190": [-2.68, -2.58, 1.21], "O108": [-1.47, 3.73, 0.22], "Ge103": [3.13, -2.6, 0.28], "Si84": [0.5, -2.9, -2.85], "Si135": [1.85, 0.64, 3.69], "Si87": [3.09, -0.27, -2.79], "Si101": [3.52, 2.26, -0.07]}}], "charges_tried_and_not_held_with_the_passivant": {"r²SCAN": {"−1": "an electron lay in the stack's own empty states, wholly or in part", "−2": "an electron lay in the stack's own empty states, wholly or in part"}}, "run_times": ["r²SCAN relaxation in our DFT code, 5 runs (207 to 208 atoms): 37 to 109 s each on 16 vCPUs (AMD EPYC).", "search of the defect's forms with the learned potential PET-MAD, 2 runs (207 atoms): 144 to 158 s each on 16 vCPUs (AMD EPYC).", "r²SCAN single point with a search for lower states in our DFT code, 4 runs (207 to 208 atoms): 87 to 319 s each on 16 vCPUs (AMD EPYC).", "r²SCAN rough single points on the proposed forms in our DFT code, 2 runs (207 atoms): 15 to 138 s each on 16 vCPUs (AMD EPYC, Intel Xeon Platinum 8488C).", "HSE06 relaxation in our DFT code, 4 runs (207 to 208 atoms): 195 to 401 s each on 16 vCPUs (AMD EPYC).", "HSE06 single point with a search for lower states in our DFT code, 2 runs (207 to 208 atoms): 30 to 34 s each on one H100.", "HSE06 single point with a search for lower states in our DFT code, 3 runs (207 atoms): 27 to 33 s each on one H200.", "HISS single point with a search for lower states in our DFT code, 4 runs (207 to 208 atoms): 46 to 58 s each on one H200.", "TASK single point with a search for lower states in our DFT code, 4 runs (207 to 208 atoms): 86 to 239 s each on 16 vCPUs (AMD EPYC).", "r²SCAN relaxation in our DFT code, 4 runs (207 atoms): 11 to 17 s each on one H100.", "r²SCAN single point with a search for lower states in our DFT code (207 atoms): 11 s on one H100.", "HSE06 relaxation in our DFT code (207 atoms): 18 s on one H100.", "HISS single point with a search for lower states in our DFT code (207 atoms): 45 s on one H100."]}